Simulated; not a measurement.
{"formula": "Ti4NbRu3", "space_group": "Pmmm", "property": "Bader charges", "method": {"name": "r²SCAN, with Bader's analysis of the density", "program": "our DFT code", "known_error": "In our tests on over 100 crystals, our DFT code's and VASP's mean charges of an element differed by 0.01 e in the median, and by about 0.3 e at most, in perchlorates, where our DFT code's match a calculation with all the electrons."}, "notes": ["Sites are numbered by element in the order of the structure's list, and are given only where an element's atoms differ by 0.05 e or more.", "A Bader charge is not an oxidation state: in a salt it's usually smaller, and in an alloy it also counts how the atoms share the space.", "Our own script averages the atoms' charges, and gives any maximum of the density on a bond between two like atoms of a non-metal or metalloid to those atoms.", "Electrons between the atoms, as in an electride, count as an atom's unless the density has a maximum there."], "values": {"mean_charges_e": {"Ti": 1.27, "Nb": -0.36, "Ru": -1.58}, "charges_of_unlike_sites_e": {"Ti1": 1.08, "Ti2": 1.43, "Ti3": 1.29, "Ru1": -1.46, "Ru2": -1.63}, "mean_basin_volumes_Å3": {"Ti": 9.8, "Nb": 18.9, "Ru": 20.7}}, "structure": {"cell": {"a": 3.076, "b": 4.406, "c": 8.883}, "sites": [["Ti", "1a", 0, 0, 0], ["Ti", "1c", 0, 0, 0.5], ["Ti", "2r", 0, 0.5, 0.2621], ["Nb", "1f", 0.5, 0.5, 0], ["Ru", "1h", 0.5, 0.5, 0.5], ["Ru", "2s", 0.5, 0, 0.2558]], "relaxed_in": "r²SCAN", "starting_structure": "a calculated one from the Alexandria database"}, "ground_state": {"method": "r²SCAN", "program": "our DFT code", "energy_above_hull_meV_per_atom": 62, "magnetic_order": "none"}, "run_times": {"this_property": ["Our DFT code, r²SCAN single point with Bader charges (8 atoms, 704 k-points): 31 s on 4 vCPUs (AMD EPYC)."]}}